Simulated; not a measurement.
{"formula": "ZrNb2Fe9", "space_group": "R-3m", "property": "orbital make-up of the electronic states", "method": {"name": "r²SCAN, with Löwdin's projections of the states", "program": "our DFT code", "known_error": "In our tests on 61 crystals, our DFT code and VASP agreed within 0.05 eV on a centre and 1 point on a share nine times in ten, but another choice of orbitals often changes a share by 10 to 60% of itself, and typically moves a centre by 0.1 eV, or by 0.3 for an early metal's d and 0.7 for a metal's p."}, "notes": ["Our DFT code projects the states on free atoms' orbitals, made orthogonal by Löwdin's method, and our own script averages over energy, so counts and shares are approximate.", "A shell's centre is the mean energy of the middle 80% of its filled states, over all its element's atoms, and its marks are the means around their 10% and 90% points. Its count includes its share of the bonds, so a formally empty shell has one too.", "Energies are from the Fermi level, and states are counted down to −12 eV, or −17 for Zr 4d and Nb 4d. A shell may have gaps between its marks, so its centre is a mean and needn't be a level. Weight in a distant band can pull a mark far out, and the centre too.", "Densities of states are of both spins, and are converged to about 5%, except beside narrow peaks and in dips. Those at the Fermi level are averaged over about 0.1 eV, so beside a steep edge they take in its tail.", "The rest of the states lies in shells that aren't named, such as most elements' outer s, or in no orbital, as between the atoms. Most metals' empty p shells aren't projected on, so their neighbours' counts and shares take in part of that weight.", "The remaining notes are on the crystal's structure and ground state.", "r²SCAN puts the magnetic metals Cr, Fe and Co too low in energy beside many of their compounds, so one that has been made can seem unstable, most of all where that element is among its competing phases.", "r²SCAN can give a metal moments that are too large, or that the real one lacks, and can choose the wrong order."], "values": {"filled_shells": {"Zr 4d": {"electrons_per_atom": 3.1, "centre_eV": -2.5, "lower_mark_eV": -4.8, "upper_mark_eV": -0.8}, "Nb 4d": {"electrons_per_atom": 4.3, "centre_eV": -2.61, "lower_mark_eV": -4.7, "upper_mark_eV": -0.6}, "Fe 3d": {"electrons_per_atom": 6.8, "centre_eV": -2.66, "lower_mark_eV": -4.5, "upper_mark_eV": -1.0}}, "states_at_the_fermi_level_per_eV_per_atom": 0.65, "mean_states_per_eV_per_atom_in_ranges_from_the_fermi_level": {"−1.5 to 0 eV": 1.0, "−0.3 to 0 eV": 0.53, "0 to 0.3 eV": 0.96, "0 to 1.5 eV": 0.97}, "shares_at_the_fermi_level_percent": {"Fe 3d": 50, "Nb 4d": 34, "Zr 4d": 5, "the rest": 11}, "states_at_the_fermi_level_per_eV_per_atom_of_its_element": {"Zr 4d": 0.37, "Nb 4d": 1.33, "Fe 3d": 0.43}}, "structure": {"cell": {"a": 4.892, "c": 23.668}, "sites": [["Zr", "3a", 0, 0, 0], ["Nb", "6c", 0, 0, 0.1429], ["Fe", "3b", 0, 0, 0.5], ["Fe", "6c", 0, 0, 0.333], ["Fe", "18h", 0.1657, 0.8343, 0.2484]], "relaxed_in": "r²SCAN", "starting_structure": "a calculated one from the Alexandria database"}, "ground_state": {"method": "r²SCAN", "program": "our DFT code", "energy_above_hull_meV_per_atom": 31, "magnetic_order": "ferrimagnetic"}, "notes_on_the_results": {"notes": ["Within 1.5 eV of the Fermi level the density of states, per eV and atom and averaged over about 0.1 eV, is highest (1.61) at −1.35 eV. Within 1.5 eV of the Fermi level it is lowest (0.50) at −0.40 eV."]}, "run_times": {"this_property": ["Our DFT code, r²SCAN single point with density of states (12 atoms, 9×9×9 k-mesh, 16×16×16 k-mesh for the density of states, spin-polarised): 97 s on 16 vCPUs (AMD EPYC)."]}}